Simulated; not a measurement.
{"formula": "Mg2Ir2In", "space_group": "Immm", "property": "plasma frequency and Fermi velocity", "method": {"name": "r²SCAN", "program": "The DFT code and BoltzTraP2 26.3.1", "known_error": "In our tests on 28 metals, its plasma frequencies missed the measured ones by 13% in the median and were mostly too high, most of all in the magnets Fe and FeSn, at 1.7 and 2.6 times the measured."}, "notes": ["BoltzTraP2 interpolated the bands from 2547 irreducible k-points. The sums over the Fermi surface are at 300 K, without spin–orbit coupling. The plasma frequency is Drude's, unscreened. All electrons are taken to have one mean free path λ, which isn't calculated. Correlations that make electrons heavier are left out."], "values": {"plasma_frequency_eV": 3.93, "rms_fermi_velocity_1e5_m_per_s": 5.88, "resistivity_times_mean_free_path_1e-16_ohm_m2": 21.0, "lowest_plasma_frequency_eV": 2.49, "highest_plasma_frequency_eV": 5.12, "resistivity_times_mean_free_path_along_best_axis_1e-16_ohm_m2": 15.3, "resistivity_times_mean_free_path_along_worst_axis_1e-16_ohm_m2": 39.1}, "structure": {"cell": {"a": 4.207, "b": 5.76, "c": 7.449}, "sites": [["Mg", "4i", 0, 0, 0.3008], ["Ir", "4g", 0, 0.2839, 0], ["In", "2b", 0, 0.5, 0.5]], "relaxed_in": "r²SCAN", "starting_structure": "a calculated one from the Alexandria database"}, "ground_state": {"method": "r²SCAN", "program": "dft", "energy_above_hull_meV_per_atom": 66, "magnetic_order": "none"}, "notes_on_the_results": {"notes": ["The plasma frequency is 5.12 eV along a, 3.72 along b and 2.49 along c, with a root mean square of 3.93. On their own k-mesh, these sums have 0.31 states per eV and atom at the Fermi level.", "The resistivity times λ is 15.3 × 10⁻¹⁶ Ω m² along a, 19.3 along b and 39.1 along c, with a harmonic mean of 21.0."]}, "run_times": {"this_property": ["r²SCAN single point with band energies, 5 runs (5 atoms, 576 k-points): from 13 s (bands at 320 k-points) to 24 s (bands at 356 k-points) on 4 vCPUs, summing to 92 s.", "r²SCAN single point with band energies, 2 runs (5 atoms, 576 k-points): 6 s (bands at 911 k-points) and 15 s (bands at 2,547 k-points) on 16 vCPUs.", "BoltzTraP2, band interpolation and Boltzmann transport, 4 runs (5 atoms, 5 bands): from 9 s (356 irreducible k-points) to 37 s (2,547 irreducible k-points) on 4 vCPUs (Intel Xeon), summing to 72 s.", "Together these used 17 vCPU-minutes."]}}